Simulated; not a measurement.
{"formula": "PuPt2GeH", "space_group": "Cmcm", "property": "relaxed structure and formation energy", "method": {"name": "r²SCAN", "program": "dft", "known_error": "On compounds of Pa to Cm in our tests, with or without rVV10, it missed over 50 measured formation enthalpies by 0.07 to 0.08 eV per atom and 147 volumes by 2.2% on average."}, "notes": ["A learned potential took the relaxation's first steps, and DFT finished it. No distortion of lower symmetry was looked for, except any that an order of spins or orbitals brings, so the crystal may be unstable against one.", "The values with spin–orbit coupling rest on a further run, with no atom moved and the spins started along c. All the others leave it out. With Pa to Cm we haven't tested the coupling's effect on the formation energy against measurement, and it can differ much between functionals and between programs.", "The hull is built from a list of measured and predicted phases of these elements, in the same method. Most of those were relaxed by a learned potential and then loosely by DFT, which in a few left the potential's cell as it was.", "In our tests the cohesive energies of 22 transition metals missed by 0.4 eV per atom on average, and a compound carries its elements' errors in proportion.", "In our tests the cohesive energies of Th to Cm missed by up to 1 eV per atom.", "The density takes Pu's mass number as 244.", "The states at the Fermi level are averaged over about 0.1 eV.", "The formation energy leaves out zero-point energy, which matters with so much hydrogen.", "Our list of phases has no other structure of this formula, so none was compared.", "A partly filled 5f shell has several states in r²SCAN, and a calculation can end in one that is up to 0.1 eV per atom above the lowest, with another gap and another ranking of the magnetic orders. In our tests, r²SCAN's volumes for metals with moments on plutonium ran from 6% too small to 10% too large.", "The moments on plutonium are the spins alone, without the orbital moment, which opposes the spin and is usually as large or larger. The real moments on plutonium, and their order, may be quite different, and in many such metals they vanish. With five 5f electrons plutonium's real moment is about 1 μB at most, and with six it is zero, so a larger spin here doesn't mean a larger real moment.", "Plutonium has no stable isotope, so this crystal is radioactive.", "DFT can miss strong correlation in the 5f bands of plutonium, so the real states at the Fermi level may be quite different.", "r²SCAN can give a metal moments that are too large, or that the real one lacks, and can choose the wrong order."], "caution": "Some of these results are doubtful; see the notes after them.", "structure": {"cell": {"a": 4.029, "b": 10.996, "c": 7.196}, "sites": [["Pu", "4c", 0, 0.4449, 0.25], ["Pt", "8f", 0, 0.1576, 0.0525], ["Ge", "4c", 0, 0.7276, 0.25], ["H", "4a", 0, 0, 0]], "relaxed_in": "r²SCAN", "before_relaxation": {"source": "a calculated one from the Alexandria database", "space_group": "Cmcm", "cell": {"a": 3.998, "b": 11.07, "c": 7.264}, "sites": [["Pu", "4c", 0, 0.4503, 0.25], ["Pt", "8f", 0, 0.1568, 0.0542], ["Ge", "4c", 0, 0.7315, 0.25], ["H", "4a", 0, 0, 0]]}}, "values": {"formation_energy_eV_per_atom": -0.742, "energy_above_hull_meV_per_atom": 36, "cohesive_energy_eV_per_atom": 4.91, "band_gap_eV": 0.0, "states_at_fermi_level_per_eV_per_atom": 0.42, "unenhanced_sommerfeld_coefficient_mJ_per_K2_per_mol_of_atoms": 0.99, "density_g_per_cm3": 14.75, "volume_Å3_per_atom": 15.94, "magnetic_order": "antiferromagnetic", "kind_of_order_is_decided_in_this_method": false, "net_moment_μB_per_formula_unit": 0.0, "formation_energy_with_spin_orbit_eV_per_atom": -0.707, "band_gap_with_spin_orbit_eV": 0.0, "states_at_fermi_level_with_spin_orbit_per_eV_per_atom": 0.37, "dimensions_of_bonding": 3, "is_polar": false, "nearest_neighbours_Å": {"Pt–H": 1.77, "Pt–Ge": 2.52, "Pu–H": 2.77}, "neighbours": {"Pu": "4 H at 2.77 Å, 3 Ge (1 at 3.11 and 2 at 3.13 Å) and 4 Pt at 3.17 Å", "Pt": "1 H at 1.77 Å, 3 Ge (1 at 2.52 and 2 at 2.58 Å), 3 Pt (1 at 2.84 and 2 at 2.96 Å) and 2 Pu at 3.17 Å", "Ge": "6 Pt (2 at 2.52 and 4 at 2.58 Å) and 3 Pu (1 at 3.11 and 2 at 3.13 Å)", "H": "2 Pt at 1.77 Å (180° apart) and 4 Pu at 2.77 Å [HPt₂Pu₄ octahedron, uneven bonds, angles 86 to 94°]"}, "shortest_distances_of_other_pairs_Å": {"Pu–Pu": 3.8}, "lowest_mixture_of_other_formulas": [{"formula": "PuPt3Ge", "space_group": "P4mm", "share_of_atoms": 0.5, "formation_energy_eV_per_atom": -0.892, "structure_is_by_analogy": true}, {"formula": "PuPt2Ge2", "space_group": "P2_1/c", "share_of_atoms": 0.25, "formation_energy_eV_per_atom": -0.856, "structure_is_by_analogy": true}, {"formula": "PuH3", "space_group": "P6_3/mmc", "share_of_atoms": 0.2, "formation_energy_eV_per_atom": -0.592, "structure_is_from": "the Materials Project"}, {"formula": "H2", "share_of_atoms": 0.05}], "energy_above_that_mixture_meV_per_atom": 36}, "notes_on_the_results": {"notes": ["Through its 4 H, Pu shares edges with 4 Pu, and corners with 4 Pu (Pu–H–Pu 180°). That count leaves out Pt and Ge.", "The formation energy is relative to distorted δ-Pu (not its usual form, antiferromagnetic in r²SCAN, unlike the real metal), fcc Pt, diamond Ge and H₂ molecules.", "The magnetic order is undecided, since the lowest states are too close to rank with confidence.", "A distortion to a lower symmetry shifts atoms by up to 0.02 Å, which is averaged out in the structure that is given."]}, "run_times": {"relaxation_and_ground_state": ["The learned potential PET-OMat, first guess at the structure, which DFT may not use (10 atoms): 7 s on 4 vCPUs (Intel Xeon).", "r²SCAN single point, 6 runs (10 atoms, spin-polarised): from 70 s (72 k-points) to 2.7 min (240 k-points, light settings) on 4 vCPUs (Intel Xeon), summing to 12 min.", "r²SCAN single point, 13 runs (spin-polarised): from 39 s to 7.3 min (both of those: 20 atoms, 120 k-points, light settings) on 16 vCPUs (Intel Xeon), summing to 29 min.", "r²SCAN relaxation, 8 runs (spin-polarised): from 2.3 min (10 atoms, 540 k-points, 6 steps) to 26 min (20 atoms, 120 k-points, 11 steps) on 16 vCPUs (Intel Xeon), summing to 86 min.", "r²SCAN single point with band energies (10 atoms, 540 k-points, bands at 353 k-points, spin-polarised): 5.9 min on 16 vCPUs (Intel Xeon).", "r²SCAN single point with density of states (10 atoms, 108 k-points, 864-point k-mesh for the density of states, spin-polarised): 1.9 min on 16 vCPUs (Intel Xeon).", "r²SCAN+SOC single point with density of states (10 atoms, 108 k-points, 864-point k-mesh for the density of states): 9.2 min on 16 vCPUs (Intel Xeon).", "Together these used 36 vCPU-hours."]}}